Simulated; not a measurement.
{"formula": "C16H21NO2", "space_group": "P2_1", "property": "relaxed structure and formation energy", "method": {"name": "r²SCAN+rVV10", "program": "dft", "known_error": "On molecular and organic crystals with hydrogen in our tests, none with a Hubbard U, it put 14 formation energies 0.1 eV per atom below their measured enthalpies, and made volumes 5% too small, on average. Its competing phases and elements may have used any of our builds. Put on one zero, their energies agreed within 0.13 meV per atom in nine of ten, but about one magnetic run in fifty ended in another state."}, "notes": ["The hull is built from a list of measured and predicted phases of these elements, in the same method. Most of those were relaxed by a learned potential and then loosely by DFT, which in a few left the potential's cell as it was.", "The formation energy leaves out zero-point energy, which matters with so much hydrogen.", "The cohesive energy is relative to free atoms, and not to free molecules.", "An organic compound can lie far above the hull and still keep, since its bonds change only over high barriers.", "The groups are judged by their atoms' distances, and leave out bonds to metals.", "A label such as C1 counts that element's sites, in the structure's order.", "The formation energy is relative to graphite, H₂ molecules, O₂ molecules and N₂ molecules.", "Our list of phases has no other structure of this formula, so none was compared.", "In a crystal of molecules, the gap in r²SCAN+rVV10 was typically 35 to 45% narrower than by G₀W₀ in our tests."], "values": {"formation_energy_eV_per_atom": -0.169, "energy_above_hull_meV_per_atom": 142, "cohesive_energy_eV_per_atom": 4.74, "band_gap_eV": 3.8, "gap_is_direct": false, "least_direct_gap_eV": 3.9, "density_g_per_cm3": 1.31, "volume_Å3_per_atom": 8.23, "magnetic_order": "none", "covalent_groups_of_non_metals_per_formula_unit": {"C16H21NO2": 1}, "dimensions_of_bonding": 0, "is_polar": true, "nearest_neighbours_Å": {"C–H": 1.08, "C–O": 1.21, "C–C": 1.39, "C–N": 1.46}, "neighbours": {"C1, C2, C3, C4 and C5": "1 H at 1.08 to 1.09 Å and 2 C at 1.39 Å (C–C–C 120 to 121°)", "C6": "3 C (2 at 1.39 and 1 at 1.51 Å)", "C7 and C9": "3 H at 1.09 Å and 1 C at 1.52 to 1.53 Å", "C8": "1 H at 1.10 Å and 3 C (1 at 1.52 and 2 at 1.53 Å)", "C10, C12 and C14": "1 H at 1.09 to 1.11 Å, 1 N at 1.46 to 1.47 Å and 2 C at 1.51 to 1.54 Å", "C11": "2 H at 1.09 Å (109° apart), 1 O at 1.45 Å and 1 C at 1.52 Å (O–C–C 110°)", "C13 and C15": "2 H at 1.09 Å (107 to 108° apart) and 2 C at 1.52 to 1.54 Å (C–C–C 104 to 105°)", "C16": "2 O at 1.21 and 1.35 Å (119° apart) and 1 C at 1.52 Å", "H1, H2, H3, H4, H5, H6, H7, H8, H9, H10, H11, H12, H13, H14, H15, H16, H17, H18, H19, H20 and H21": "1 C at 1.08 to 1.11 Å", "O1": "1 C at 1.21 Å", "O2": "2 C at 1.35 and 1.45 Å (116° apart)", "N": "3 C (1 at 1.46 and 2 at 1.47 Å)"}, "lowest_mixture_of_other_formulas": [{"formula": "CH4", "space_group": "I-43m", "share_of_atoms": 0.438, "formation_energy_eV_per_atom": -0.258, "structure_is_from": "the Materials Project"}, {"formula": "C", "share_of_atoms": 0.312}, {"formula": "NH3·H2O", "space_group": "Pbca", "share_of_atoms": 0.175, "formation_energy_eV_per_atom": -0.675}, {"formula": "H2O", "space_group": "R-3", "share_of_atoms": 0.075, "formation_energy_eV_per_atom": -1.067, "structure_is_from": "the Materials Project"}], "energy_above_that_mixture_meV_per_atom": 142}, "structure": {"cell": {"a": 10.827, "b": 5.252, "c": 11.688, "beta": 98.01}, "sites": [["C", "2a", 0.017, 0, 0.1087], ["C", "2a", 0.0144, 0.9483, 0.7727], ["C", "2a", 0.1049, 0.3651, 0.2147], ["C", "2a", 0.102, 0.5842, 0.8788], ["C", "2a", 0.1207, 0.1402, 0.1559], ["C", "2a", 0.1188, 0.8092, 0.8194], ["C", "2a", 0.1359, 0.5326, 0.5517], ["C", "2a", 0.2097, 0.7807, 0.554], ["C", "2a", 0.2301, 0.8612, 0.4328], ["C", "2a", 0.2493, 0.9021, 0.8099], ["C", "2a", 0.3159, 0.9607, 0.93], ["C", "2a", 0.3347, 0.7728, 0.6332], ["C", "2a", 0.4274, 0.5702, 0.6067], ["C", "2a", 0.4492, 0.6649, 0.8128], ["C", "2a", 0.4802, 0.0534, 0.281], ["C", "2a", 0.4866, 0.4006, 0.1307], ["H", "2a", 0.0286, 0.8257, 0.062], ["H", "2a", 0.0267, 0.1245, 0.7272], ["H", "2a", 0.0409, 0.563, 0.5084], ["H", "2a", 0.1308, 0.464, 0.6391], ["H", "2a", 0.1416, 0.8849, 0.3765], ["H", "2a", 0.1538, 0.9296, 0.5881], ["H", "2a", 0.1857, 0.4764, 0.2495], ["H", "2a", 0.1829, 0.4749, 0.9158], ["H", "2a", 0.2139, 0.0747, 0.1476], ["H", "2a", 0.1774, 0.384, 0.5038], ["H", "2a", 0.243, 0.0828, 0.7614], ["H", "2a", 0.2801, 0.0422, 0.4339], ["H", "2a", 0.2694, 0.1129, 0.9705], ["H", "2a", 0.285, 0.7191, 0.3935], ["H", "2a", 0.3229, 0.7936, 0.9865], ["H", "2a", 0.3785, 0.9633, 0.6274], ["H", "2a", 0.3784, 0.3896, 0.5888], ["H", "2a", 0.3972, 0.1678, 0.2863], ["H", "2a", 0.4448, 0.5292, 0.8833], ["H", "2a", 0.4492, 0.8594, 0.2602], ["H", "2a", 0.4732, 0.6187, 0.5321], ["O", "2a", 0.3782, 0.4579, 0.1302], ["O", "2a", 0.4401, 0.0549, 0.9226], ["N", "2a", 0.3223, 0.7167, 0.7539]], "relaxed_in": "r²SCAN+rVV10", "before_relaxation": {"source": "a measured one from the Crystallography Open Database", "space_group": "P2_1", "cell": {"a": 11.038, "b": 5.496, "c": 11.944, "beta": 98.02}, "sites": [["C", "2a", 0.0113, 0, 0.1094], ["C", "2a", 0.0177, 0.935, 0.7768], ["C", "2a", 0.0999, 0.3514, 0.2105], ["C", "2a", 0.1061, 0.5829, 0.8779], ["C", "2a", 0.1135, 0.1338, 0.1544], ["C", "2a", 0.1212, 0.8016, 0.8204], ["C", "2a", 0.1465, 0.5111, 0.5573], ["C", "2a", 0.2118, 0.7577, 0.5562], ["C", "2a", 0.2306, 0.8327, 0.4355], ["C", "2a", 0.2497, 0.8957, 0.8096], ["C", "2a", 0.3162, 0.9578, 0.9277], ["C", "2a", 0.335, 0.769, 0.6352], ["C", "2a", 0.4324, 0.5837, 0.6108], ["C", "2a", 0.4493, 0.6732, 0.8136], ["C", "2a", 0.4806, 0.0639, 0.2779], ["C", "2a", 0.4894, 0.4051, 0.1341], ["H", "2a", 0.0215, 0.8455, 0.0681], ["H", "2a", 0.0273, 0.0922, 0.7362], ["H", "2a", 0.0679, 0.5174, 0.5045], ["H", "2a", 0.1293, 0.4757, 0.6356], ["H", "2a", 0.1506, 0.8258, 0.3847], ["H", "2a", 0.1568, 0.8828, 0.5839], ["H", "2a", 0.1735, 0.449, 0.2418], ["H", "2a", 0.1795, 0.4866, 0.91], ["H", "2a", 0.1973, 0.0739, 0.1463], ["H", "2a", 0.2001, 0.3813, 0.5325], ["H", "2a", 0.2419, 0.0482, 0.7629], ["H", "2a", 0.2633, 0.0032, 0.4365], ["H", "2a", 0.2682, 0.0839, 0.9634], ["H", "2a", 0.2901, 0.7199, 0.4069], ["H", "2a", 0.3238, 0.8084, 0.9754], ["H", "2a", 0.3696, 0.9371, 0.6309], ["H", "2a", 0.3942, 0.4232, 0.5892], ["H", "2a", 0.4039, 0.1588, 0.2825], ["H", "2a", 0.4461, 0.5506, 0.8747], ["H", "2a", 0.4595, 0.8905, 0.2605], ["H", "2a", 0.4771, 0.644, 0.5488], ["O", "2a", 0.3842, 0.4645, 0.1362], ["O", "2a", 0.438, 0.0529, 0.9189], ["N", "2a", 0.3229, 0.7161, 0.755]]}}, "measured": ["Measured at 200 K: a = 11.038 Å, b = 5.496 Å, c = 11.944 Å and β = 98.02° (Journal of Organic Chemistry, 2008; COD 4023921). The relaxed volume is 8.3% smaller. In the measured cell, the relaxed fractional coordinates put every atom but H within 0.16 Å of its measured place, and every H within 0.40 Å. A measured place of H is often rough, above all where it was found with X-rays, which hardly see H and put it too near the atom that it is bonded to."], "notes_on_the_results": {"notes": ["DFT reaches this structure both by itself and after a learned potential has taken the relaxation's first steps. No distortion of lower symmetry was looked for, except any that an order of spins or orbitals brings, so the crystal may be unstable against one.", "Its volume ends 8% smaller than in the measured structure from which it began. The calculation leaves out thermal and zero-point expansion.", "The strongest bonds, judged by their lengths, form separate C₁₆H₂₁O₂N groups, and the shortest contact between those is H–H at 2.18 Å. Between atoms other than H it is C–O at 3.02 Å.", "No moments survive from a start with parallel spins.", "The band gap is indirect, from the zone-boundary point k = (0, 0.5, 0.5) to the zone-boundary point k = (0, 0, 0.5). The least direct gap lies at Γ. Here k is in the reciprocal axes of the conventional cell."]}, "run_times": {"relaxation_and_ground_state": ["The learned potential PET-MAD, first guess at the structure, which DFT may not use (80 atoms): 57 s on 4 vCPUs (AMD EPYC).", "r²SCAN+rVV10 single point, 2 runs (80 atoms, 12 k-points, spin-polarised): 23 s each on 16 vCPUs (Intel Xeon).", "r²SCAN+rVV10 relaxation, 4 runs (80 atoms): from 14 s (12 k-points, 10 steps) to 71 s (12 k-points, 14 steps) on 16 vCPUs, summing to 2.9 min.", "r²SCAN+rVV10 single point with band energies, 2 runs (80 atoms, 16 k-points): 30 s (bands at 68 k-points) and 30 s (bands at 36 k-points) on 16 vCPUs.", "Together these used 79 vCPU-minutes."]}}